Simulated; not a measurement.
{"film": "amorphous In–Zn oxide (In:Zn = 1:3)", "defect": "one added H", "method": "Plane-wave PAW DFT in VASP 6.6.1, with the potentials In_d, Ga_d_GW, Zn, O and H, at 450 eV, in a periodic amorphous cell of about 72 metal atoms, made self-consistent at the one k-point (¼, ¼, ¼). Each run begins with a rough one in PBEsol, which in a charged cell gives a BRMIX warning, as it starts from neutral atoms. Every run is a single point at a structure that r²SCAN relaxed in our DFT code, in a cell that a learned potential had quenched. A defect's structure is a minimum from a search about one site. It needn't be the lowest there, nor its charge the stable one. The cell has one defect for about 100 O, and a uniform background cancels any charge. Its O are matched to the perfect film's by the least movement, which also names any vacant site, and a distance from the defect is from the nearest of that site and its H. r²SCAN and LAK are meta-GGAs, and HSE06 is a screened hybrid. A shift is a core electron's binding energy, as XPS sees it, less its element's mean in the perfect cell. An initial-state shift has no hole, and is that of the depth of r²SCAN's 1s level, for the metals too. A shift with the hole comes from the cost in total energy of taking an electron from one atom's O 1s, In 3d, Ga 2p or Zn 2p shell and out of the cell, while the valence electrons relax, without spin, and the atoms and the other core electrons are held. That cost less the 1s level's depth is set against its mean over eight O, or two atoms of that metal, drawn at random from the perfect cell, and the difference is added to the initial-state shift. A defect's cell is aligned with the perfect one on the levels of the half of the atoms that lie furthest from the defect. The atoms described are any hydroxyl's O, the nearest metal to any H on metal and, where electrons are trapped, the nearby metal or pair of metals whose spheres gain most s electrons in r²SCAN. Beside an H, those must also match the metals that hold the electrons in our DFT code. If that leaves no O or no metal, the most changed one is added, which is that within 4 Å whose 1s level the defect moves most, up or down. In, Ga and Zn count as bonded to O within 2.65, 2.35 and 2.5 Å, and to H within 2.45, 2.2 and 2.25, and H to O within 1.3.", "film's_making": "The film is modelled by 7 cubic, periodic and stoichiometric cells of 153 atoms, with no surface and no hydrogen of their own. A learned potential cooled each from a melt, at 30 K/ps from 1,900 to 700 K, at no pressure. Most compositions were cooled more slowly, but those like this one then tend to crystallise. 3 more of this film's cells were dropped for beginning to crystallise. r²SCAN relaxed the cells to zero pressure, though a cube keeps a shear stress of about 1 GPa, and aged them: it put a vacancy (neutral, and +2) or a proton at each O, or a hydride beside each metal atom, relaxed, undid that and relaxed again, and kept any form that was over 0.04 eV lower with no O–O or metal–metal bond. A wider search can still find lower ones. A sputtered or ALD film isn't made so, and its structure may differ.", "known_errors": "An initial-state shift can have the wrong sign beside a defect: in our first 450 or so defects, r²SCAN's hole added 0.4 to 1.0 eV at a hydroxyl, and took 0.3 to 1.0 eV from a metal with trapped electrons, 0.2 ± 0.1 from a hydride's metal and 0.1 ± 0.2 from an O beside a vacancy. Beside a charged defect that was alone, with no free carriers, the shifts would be roughly 0.2 eV higher for each positive charge and lower for each negative one, which can be 100% of them, and that isn't added. The few drawn atoms leave the zero of the shifts with a hole unsure by about 0.04 eV, or 8% of a shift of 0.5 eV. In five defects' cells, a cutoff of 600 eV or four k-points moved r²SCAN's shifts by at most 0.01 eV, or 2% of their mean size. Between gases, such shifts were within about 5% of those of PySCF with all electrons, though each metal had only two or three gases. No larger cell was tried, and no second code has repeated a film.", "lab_check": "Against hydroxyls' measured O 1s shifts in eight crystalline hydroxides and oxyhydroxides, r²SCAN's were 14% (0.16 eV) off on average, mostly too small, which passes our bar of 25%. LAK's and HSE06's were 12% off. In amorphous InGaZnO₄, ZnGa₂O₄ and ZnAl₂O₄, seven separations of O 1s from a metal's line, less the same in that metal's own oxide, were 92% (0.23 eV) off in r²SCAN, which misses that bar, though the sources themselves scatter by 0.1 to 0.3 eV. The shifts of metal–metal bonds in GaSe and InSe had the right sign and were 33% too small, but are too few for a test. No shift at a vacancy or a hydride was checked.", "series": "XPS shifts: added H atoms in amorphous In–Zn oxide (In:Zn = 1:3)", "cell": {"name": "cell 4, site 100", "atoms_with_no_defect": "In18 Zn54 O81", "side_Å": 12.36, "film's_density_g/cm³": 6.03}, "charge": "+1", "hydrogen_is": "a hydroxyl", "atoms_within_4_Å_of_the_defect_or_described_below,_by_their_numbers_in_this_cell,_xyz_in_Å": "H 153: 0.00 0.00 0.00; O 96: 0.71 0.66 -0.06; O 132: -1.77 -0.90 0.90; O 147: 0.32 -1.55 -1.63; Zn 39: 2.04 -0.40 1.18; Zn 63: -0.84 0.20 2.27; Zn 27: 1.54 0.25 -1.88; In 11: -1.80 -1.09 -1.41; O 111: -1.65 1.16 -1.72; In 10: -0.54 2.57 -0.45; O 89: 0.82 -0.88 2.57; O 100: -0.99 2.13 1.66; O 127: 2.43 2.12 -1.55; O 113: 3.30 -1.61 0.30; O 117: 3.35 1.05 1.21; O 80: 0.63 0.39 -3.66; Zn 34: -2.04 -2.94 1.16; O 126: -1.78 -3.22 -0.80; Zn 68: 2.70 2.68 0.33; In 9: 0.33 -3.67 -1.11; O 121: 1.04 3.84 0.30", "atoms": [{"line": "O 1s of atom 96", "is": "a hydroxyl's O", "neighbours_(and_how_many_O_each_metal_has)": "Zn at 2.04 Å (5 O), Zn at 2.10 Å (4 O), In at 2.32 Å (6 O); H at 0.970 Å", "from_the_defect_Å": 0.97, "in_the_perfect_film": "Zn at 1.99 Å (5 O), Zn at 2.04 Å (4 O), Zn at 2.08 Å (4 O), In at 2.19 Å (6 O)", "moved_from_there_Å": 0.15, "initial-state_shift_in_r²SCAN_eV": 0.78, "of_which_the_change_from_the_perfect_film_eV": 1.31, "shift_with_the_hole_eV": {"r²SCAN": 1.49, "LAK": 1.62, "HSE06": 1.5}}, {"line": "Zn 2p of atom 63", "is": "the most changed metal within 4 Å", "neighbours": "O at 1.98, 2.00, 2.03 and 2.06 Å; nearest metal Zn at 2.81 Å", "from_the_defect_Å": 2.42, "in_the_perfect_film": "O at 1.94, 1.98, 1.99 and 2.08 Å; nearest metal Zn at 2.69 Å", "moved_from_there_Å": 0.73, "initial-state_shift_in_r²SCAN_eV": 0.19, "of_which_the_change_from_the_perfect_film_eV": 0.34, "shift_with_the_hole_eV": {"r²SCAN": 0.19, "LAK": 0.22, "HSE06": 0.21}}], "other_atoms_within_4_Å": {"columns": "the atom (and its neighbours), its distance from the defect in Å, its initial-state shift in r²SCAN, and the change in that from the perfect film, in eV", "rows": ["O 132 (In2Zn2) 2.19 0.10 0.11", "O 147 (In3Zn) 2.27 -0.25 0.06", "Zn 39 (4 O) 2.39 -0.04 0.13", "Zn 27 (5 O) 2.44 -0.37 0.11", "In 11 (6 O) 2.53 0.17 0.11", "O 111 (In3Zn) 2.65 0.40 0.10", "In 10 (6 O) 2.66 0.53 0.20", "O 89 (InZn3) 2.84 0.14 0.11", "O 100 (InZn3) 2.87 0.26 0.05", "O 127 (InZn3) 3.58 -0.26 0.17", "O 113 (InZn3) 3.69 -0.12 -0.03", "O 117 (InZn3) 3.72 -0.04 0.10", "O 80 (In2Zn2) 3.73 -0.14 0.08", "Zn 34 (4 O) 3.76 0.36 0.05", "O 126 (In2Zn2) 3.77 0.06 0.08", "Zn 68 (4 O) 3.82 -0.13 0.11", "In 9 (6 O) 3.85 -0.15 0.04", "O 121 (In2Zn2, was In3Zn2) 3.99 0.24 0.09"]}, "initial-state_shifts_in_r²SCAN_of_the_cell's_80_O_other_than_a_hydroxyl's": {"mean_change_from_the_perfect_film_of_the_11_within_4_Å_eV": 0.08, "greatest_eV": {"here": 0.74, "at_the_same_sites_in_the_perfect_film": 0.7}, "number_over_+0.8_eV": {"here": 0, "at_the_same_sites_in_the_perfect_film": 0}}, "rough_addition_to_the_shifts_beside_the_defect_if_it_were_alone,_with_no_background_or_free_carriers,_as_a_point_charge_in_the_film's_calculated_static_permittivity_eV": 0.2, "mean_seconds_for_one_hole_on_16_vCPUs,_with_the_last_two_starting_from_r²SCAN's_orbitals": {"the start in PBEsol": 194, "r²SCAN": 316, "LAK": 462, "HSE06": 2219}, "run_times": ["r²SCAN ground state, with core levels and field gradients, in VASP, 2 runs (153 to 154 atoms): 417 to 420 s each on 16 vCPUs (AMD EPYC, Intel Xeon).", "single points with a core hole in r²SCAN, then LAK, then HSE06, in VASP, 2 runs (154 atoms): 2,659 to 3,725 s each on 16 vCPUs (AMD EPYC, Intel Xeon).", "LAK ground state, with core levels and field gradients, in VASP (154 atoms): 696 s on 16 vCPUs (Intel Xeon).", "HSE06 ground state, with core levels and field gradients, in VASP (154 atoms): 2,417 s on 16 vCPUs (Intel Xeon)."]}